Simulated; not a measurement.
{"formula": "Mg2AgGa3", "space_group": "Fmmm", "property": "electric field gradients and quadrupole couplings", "method": {"name": "r²SCAN", "program": "dft", "known_error": "In our tests on 74 crystals, 83 quadrupole couplings of various elements lay typically 10% from the measured ones, and within 25% four times in five, though small ones can be far off."}, "notes": ["The gradients are for atoms at rest. Vzz is the tensor's principal value of largest size. A coupling is the size of eQVzz/h, for the isotope's tabulated quadrupole moment Q (Stone, IAEA, INDC(NDS)-0833, 2021). A site's number counts its element's sites in the structure's order."], "caution": "Some of these results are doubtful; see the notes after them.", "structure": {"cell": {"a": 6.422, "b": 8.875, "c": 15.286}, "sites": [["Mg", "8f", 0.25, 0.25, 0.25], ["Mg", "8g", 0.2441, 0, 0], ["Ag", "8i", 0, 0, 0.1682], ["Ga", "8i", 0, 0, 0.3367], ["Ga", "16m", 0, 0.2485, 0.4171]], "relaxed_in": "r²SCAN", "starting_structure": "a calculated one from the Alexandria database"}, "values": {"sites": {"Mg1": {"Vzz_1e21_V_per_m2": 0.19, "asymmetry": 0.89, "isotope": "25Mg", "quadrupole_coupling_size_MHz": 0.902, "highest_NQR_line_MHz": 0.243}, "Mg2": {"Vzz_1e21_V_per_m2": -0.31, "asymmetry": 0.42, "isotope": "25Mg", "quadrupole_coupling_size_MHz": 1.48, "highest_NQR_line_MHz": 0.431}, "Ag": {"Vzz_1e21_V_per_m2": 7.89, "asymmetry": 0.07}, "Ga1": {"Vzz_1e21_V_per_m2": 10.0, "asymmetry": 0.18, "Vzz_axis": "along a", "isotope": "69Ga", "quadrupole_coupling_size_MHz": 41.4, "highest_NQR_line_MHz": 20.8}, "Ga2": {"Vzz_1e21_V_per_m2": 8.41, "asymmetry": 0.13, "Vzz_axis": "along a", "isotope": "69Ga", "quadrupole_coupling_size_MHz": 34.8, "highest_NQR_line_MHz": 17.4}}}, "ground_state": {"method": "r²SCAN", "program": "dft", "energy_above_hull_meV_per_atom": 39, "magnetic_order": "none"}, "notes_on_the_results": {"notes": ["By Löwdin's projections, Ga1's p orbital along the axis of Vzz holds 0.86 electrons, and the two across it 0.98 each on average; Ga2's p orbital along the axis of Vzz holds 0.76 electrons, and the two across it 0.98 each on average. These counts move charge from anions to cations, so they compare only between sites with like neighbours, and to about 0.03 electron. In our tests such counts followed large changes of a gradient, but not always those of about 10%.", "At Mg1, Mg2 and Ag, a coarser mesh of k-points may change the gradient by up to a quarter, or by 0.04 × 10²¹ V/m² where it is small.", "Where the asymmetry is near 1, Vzz's sign and axis say little."]}, "run_times": {"this_property": ["r²SCAN single point with electric field gradients, 2 runs (12 atoms): 18 s (504 k-points) and 26 s (1,024 k-points) on 16 vCPUs (Intel Xeon).", "r²SCAN single point (12 atoms, 384 k-points): 55 s on 4 vCPUs (Intel Xeon).", "Together these used 15 vCPU-minutes."]}}